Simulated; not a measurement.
{"formula": "Sb2Te3", "space_group": "R-3m", "property": "the formation energy and the cohesive energy", "method": {"name": "the RPA on formation and cohesion, starting from the crystal as relaxed in r²SCAN+rVV10", "program": "VASP 6.6.1", "as_run": ["VASP calculated the energy by the RPA, with exact exchange, on r²SCAN's orbitals, for the structure that r²SCAN+rVV10 relaxed, and moved no atom."], "by_quantity": ["formation energy, cohesive energy: RPA"], "in_general": "Exact exchange plus correlation in the random-phase approximation (RPA), on r²SCAN's orbitals, for the relaxed crystal, its elements and most free atoms, without vibrations. It takes metals and magnets. In our tests it missed 41 measured formation enthalpies by 0.05 eV per atom on average, and r²SCAN by 0.07. Twelve light insulators' cohesive energies were 0.1 to 0.4 eV per atom below the measurements in Goldzak et al. (2022). VASP gives the exchange and correlation energies. In a second check, our DFT code repeats them for the crystal and most elements, but no free atom. Our own scripts combine and extrapolate runs with several cutoffs, k-meshes, boxes and frozen cores.", "caveats": ["The error is judged from the changes with the k-mesh and from tests against a second program. The cohesive energy's error also has an allowance for the free atoms, which is largest, and partly a guess, for an open d shell. Both errors leave out the RPA's own error.", "The RPA's orbitals, r²SCAN's and not PBEsol's, were chosen here partly because they matched measured energies and volumes slightly better, in tests that may have included this crystal."]}, "notes": ["VASP calculated the energy by the RPA, with exact exchange, on r²SCAN's orbitals, for the structure that r²SCAN+rVV10 relaxed, and moved no atom.", "The error is judged from the changes with the k-mesh and from tests against a second program. The cohesive energy's error also has an allowance for the free atoms, which is largest, and partly a guess, for an open d shell. Both errors leave out the RPA's own error. Between two forms of one formula the elements cancel, which usually leaves an error of 0.01 to 0.025 eV per atom. The calculations went as far as 108 k-points for Sb₂Te₃."], "structure": {"cell": {"a": 4.284, "c": 31}, "sites": [["Sb", "6c", 0, 0, 0.3971], ["Te", "3a", 0, 0, 0], ["Te", "6c", 0, 0, 0.2148]], "relaxed_in": "r²SCAN+rVV10", "starting_structure": "a measured one from the Crystallography Open Database"}, "values": {"formation_energy_by_the_RPA_in_eV_per_atom": -0.11, "cohesive_energy_by_the_RPA_in_eV_per_atom": 2.54}, "notes_on_the_results": {"notes": ["Formation energy by the RPA: −0.11 ± 0.03 eV per atom, from rhombohedral Sb (space group R-3m) and trigonal Te (space group P3_121), whose energies were found beforehand. Solid Sb and Te are as r²SCAN+rVV10 relaxed them.", "r²SCAN+rVV10 itself gives a formation energy of −0.134 eV per atom.", "Cohesive energy by the RPA: 2.54 ± 0.06 eV per atom, from free atoms, without zero-point motion. For comparison, it gives 2.73 for rhombohedral Sb and 2.22 for trigonal Te, in eV per atom.", "r²SCAN+rVV10 itself gives a cohesive energy of 2.75 eV per atom. On the same structure as the RPA, exact exchange alone gives 0.1 eV per atom. All of these leave out spin–orbit coupling, which lowers a free atom of Te, whose shell is open. That alone would make a measured cohesive energy lower, by up to about 0.16 eV per atom."], "on_the_method": {"uncertainty_of_the_calculation": {"formation energy": "0.03 eV per atom", "cohesive energy": "0.06 eV per atom"}}}, "run_times": {"this_calculation": ["Choice of k-meshes: 1 s on 4 vCPUs (AMD EPYC).", "VASP, r²SCAN ground state (5 atoms, 3,456 k-points): 6.5 min on 16 vCPUs (AMD EPYC).", "VASP, RPA@r²SCAN total energy with its ground state (5 atoms, 16 k-points, 400 eV cutoff, all bands, 267 eV response cutoff): 26 min on 32 vCPUs (AMD EPYC).", "VASP, EXX@r²SCAN energy with its ground state, 2 runs (5 atoms, 16 k-points): 31 to 57 s each on 16 vCPUs (Intel Xeon).", "VASP, RPA@r²SCAN total energy at reduced cutoffs with its ground state (5 atoms, 16 k-points, 320 eV cutoff, bands to 136 eV, 93 eV response cutoff): 98 s on 16 vCPUs (AMD EPYC).", "VASP, RPA@r²SCAN total energy at reduced cutoffs with its ground state, 2 runs (5 atoms, 320 eV cutoff, bands to 136 eV, 93 eV response cutoff): 6.3 min (4×4×4 k-mesh) and 14 min (108 k-points) on 32 vCPUs.", "Together these used 27 vCPU-hours."]}}